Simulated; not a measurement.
{"formula": "BiZrO4", "space_group": "P-1", "property": "infrared spectrum", "method": {"name": "r²SCAN, from the harmonic vibrations at Γ and the Born charges", "program": "dft", "known_error": "In our tests of r²SCAN on 200 measured infrared and Raman lines of 41 crystals, half of the frequencies were within 1.6% and nine in ten within 7%, soft ones worst, but no intensity was compared with a measurement."}, "notes": ["By symmetry, the optical modes are 36Ag, seen in Raman spectra alone; and 33Au, seen in infrared spectra alone.", "Only a few kinds of bond are examined in naming a mode's motion, so it may also stretch others.", "The lines are at their harmonic, transverse frequencies. Stability away from Γ wasn't calculated. Intensities are areas, averaged over directions and for a mole of the formula as it's written. A relative one has the largest as 100, and is null where symmetry forbids the line. Only the main shares of the kinetic energy are given.", "The values leave out spin–orbit coupling.", "The remaining notes are on the crystal's structure and ground state.", "The gap in r²SCAN is typically 20 to 30% too narrow, by our tests."], "caution": "The crystal's structure or ground state is in some doubt; see the notes after the results.", "values": {"infrared_active_lines": 33, "strongest_line_cm-1": 290, "its_intensity_km_per_mol": 1171, "total_intensity_km_per_mol": 7382, "highest_polar_longitudinal_frequency_cm-1": 734, "lines": [{"frequency_cm-1": 55, "symmetry": "Ag", "relative_intensity": null, "raman_active": true, "kinetic_energy": "Bi 65%, Zr 24%"}, {"frequency_cm-1": 72, "symmetry": "Ag", "relative_intensity": null, "raman_active": true, "kinetic_energy": "Bi 76%, Zr 15%"}, {"frequency_cm-1": 74, "symmetry": "Ag", "relative_intensity": null, "raman_active": true, "kinetic_energy": "Bi 76%, Zr 15%"}, {"frequency_cm-1": 84, "symmetry": "Au", "relative_intensity": 4, "raman_active": false, "kinetic_energy": "Bi 85%"}, {"frequency_cm-1": 88, "symmetry": "Ag", "relative_intensity": null, "raman_active": true, "kinetic_energy": "Bi 81%"}, {"frequency_cm-1": 98, "symmetry": "Au", "relative_intensity": 7, "raman_active": false, "kinetic_energy": "Bi 67%, Zr 22%"}, {"frequency_cm-1": 99, "symmetry": "Ag", "relative_intensity": null, "raman_active": true, "kinetic_energy": "Bi 72%, Zr 16%"}, {"frequency_cm-1": 100, "symmetry": "Au", "relative_intensity": 12, "raman_active": false, "kinetic_energy": "Bi 52%, O 33%, Zr 15%"}, {"frequency_cm-1": 112, "symmetry": "Ag", "relative_intensity": null, "raman_active": true, "kinetic_energy": "Bi 70%, Zr 17%"}, {"frequency_cm-1": 124, "symmetry": "Au", "relative_intensity": 4, "raman_active": false, "kinetic_energy": "O 45%, Zr 28%, Bi 27%"}, {"frequency_cm-1": 142, "symmetry": "Ag", "relative_intensity": null, "raman_active": true, "kinetic_energy": "O 57%, Zr 36%"}, {"frequency_cm-1": 151, "symmetry": "Ag", "relative_intensity": null, "raman_active": true, "kinetic_energy": "Zr 54%, O 23%, Bi 23%"}, {"frequency_cm-1": 154, "symmetry": "Au", "relative_intensity": 13, "raman_active": false, "kinetic_energy": "Zr 42%, Bi 32%, O 26%"}, {"frequency_cm-1": 156, "symmetry": "Ag", "relative_intensity": null, "raman_active": true, "kinetic_energy": "Zr 48%, O 40%"}, {"frequency_cm-1": 172, "symmetry": "Ag", "relative_intensity": null, "raman_active": true, "kinetic_energy": "Zr 55%, Bi 25%, O 20%"}, {"frequency_cm-1": 174, "symmetry": "Au", "relative_intensity": 4, "raman_active": false, "kinetic_energy": "Bi 35%, Zr 33%, O 32%"}, {"frequency_cm-1": 178, "symmetry": "Au", "relative_intensity": 19, "raman_active": false, "kinetic_energy": "O 58%, Zr 26%, Bi 16%"}, {"frequency_cm-1": 186, "symmetry": "Ag", "relative_intensity": null, "raman_active": true, "kinetic_energy": "Zr 55%, O 44%"}, {"frequency_cm-1": 190, "symmetry": "Au", "relative_intensity": 1, "raman_active": false, "kinetic_energy": "O 57%, Zr 27%, Bi 16%"}, {"frequency_cm-1": 200, "symmetry": "Au", "relative_intensity": 1, "raman_active": false, "kinetic_energy": "O 56%, Zr 39%"}, {"frequency_cm-1": 212, "symmetry": "Au", "relative_intensity": 11, "raman_active": false, "kinetic_energy": "O 47%, Zr 33%, Bi 20%"}, {"frequency_cm-1": 218, "symmetry": "Au", "relative_intensity": 13, "raman_active": false, "kinetic_energy": "O 66%, Zr 24%"}, {"frequency_cm-1": 220, "symmetry": "Ag", "relative_intensity": null, "raman_active": true, "kinetic_energy": "O 76%"}, {"frequency_cm-1": 225, "symmetry": "Ag", "relative_intensity": null, "raman_active": true, "kinetic_energy": "O 69%, Bi 17%"}, {"frequency_cm-1": 226, "symmetry": "Au", "relative_intensity": 14, "raman_active": false, "kinetic_energy": "O 85%"}, {"frequency_cm-1": 238, "symmetry": "Au", "relative_intensity": 25, "raman_active": false, "kinetic_energy": "Zr 47%, O 44%"}, {"frequency_cm-1": 238, "symmetry": "Ag", "relative_intensity": null, "raman_active": true, "kinetic_energy": "Zr 50%, O 37%"}, {"frequency_cm-1": 245, "symmetry": "Ag", "relative_intensity": null, "raman_active": true, "kinetic_energy": "O 82%, Zr 16%"}, {"frequency_cm-1": 249, "symmetry": "Au", "relative_intensity": 12, "raman_active": false, "kinetic_energy": "O 79%, Zr 15%", "motion": "stretches Zr–O"}, {"frequency_cm-1": 268, "symmetry": "Au", "relative_intensity": 38, "raman_active": false, "kinetic_energy": "O 69%, Zr 25%"}, {"frequency_cm-1": 274, "symmetry": "Au", "relative_intensity": 6, "raman_active": false, "kinetic_energy": "O 52%, Zr 34%"}, {"frequency_cm-1": 280, "symmetry": "Ag", "relative_intensity": null, "raman_active": true, "kinetic_energy": "O 79%, Zr 17%"}, {"frequency_cm-1": 290, "symmetry": "Au", "relative_intensity": 100, "raman_active": false, "kinetic_energy": "O 70%, Zr 25%", "motion": "stretches Zr–O"}, {"frequency_cm-1": 290, "symmetry": "Ag", "relative_intensity": null, "raman_active": true, "kinetic_energy": "O 67%, Zr 27%"}, {"frequency_cm-1": 308, "symmetry": "Ag", "relative_intensity": null, "raman_active": true, "kinetic_energy": "O 53%, Zr 40%"}, {"frequency_cm-1": 314, "symmetry": "Au", "relative_intensity": 47, "raman_active": false, "kinetic_energy": "O 72%, Zr 25%"}, {"frequency_cm-1": 322, "symmetry": "Ag", "relative_intensity": null, "raman_active": true, "kinetic_energy": "O 84%"}, {"frequency_cm-1": 325, "symmetry": "Ag", "relative_intensity": null, "raman_active": true, "kinetic_energy": "O 86%"}, {"frequency_cm-1": 331, "symmetry": "Au", "relative_intensity": 40, "raman_active": false, "kinetic_energy": "O 94%", "motion": "stretches Zr–O"}, {"frequency_cm-1": 353, "symmetry": "Ag", "relative_intensity": null, "raman_active": true, "kinetic_energy": "O 85%"}, {"frequency_cm-1": 357, "symmetry": "Ag", "relative_intensity": null, "raman_active": true, "kinetic_energy": "O 93%"}, {"frequency_cm-1": 374, "symmetry": "Au", "relative_intensity": 65, "raman_active": false, "kinetic_energy": "O 84%", "motion": "stretches Zr–O and Bi–O"}, {"frequency_cm-1": 374, "symmetry": "Ag", "relative_intensity": null, "raman_active": true, "kinetic_energy": "O 92%", "motion": "stretches Zr–O and Bi–O"}, {"frequency_cm-1": 383, "symmetry": "Au", "relative_intensity": 12, "raman_active": false, "kinetic_energy": "O 98%", "motion": "stretches Bi–O"}, {"frequency_cm-1": 391, "symmetry": "Ag", "relative_intensity": null, "raman_active": true, "kinetic_energy": "O 87%"}, {"frequency_cm-1": 403, "symmetry": "Au", "relative_intensity": 15, "raman_active": false, "kinetic_energy": "O 98%", "motion": "stretches Zr–O and Bi–O"}, {"frequency_cm-1": 409, "symmetry": "Ag", "relative_intensity": null, "raman_active": true, "kinetic_energy": "O 99%"}, {"frequency_cm-1": 417, "symmetry": "Au", "relative_intensity": 22, "raman_active": false, "kinetic_energy": "O 91%", "motion": "stretches Zr–O"}, {"frequency_cm-1": 428, "symmetry": "Ag", "relative_intensity": null, "raman_active": true, "kinetic_energy": "O 94%", "motion": "stretches Bi–O and Zr–O"}, {"frequency_cm-1": 431, "symmetry": "Au", "relative_intensity": 10, "raman_active": false, "kinetic_energy": "O 97%", "motion": "stretches Bi–O"}, {"frequency_cm-1": 441, "symmetry": "Au", "relative_intensity": 30, "raman_active": false, "kinetic_energy": "O 96%", "motion": "stretches Zr–O and Bi–O"}, {"frequency_cm-1": 448, "symmetry": "Ag", "relative_intensity": null, "raman_active": true, "kinetic_energy": "O 99%", "motion": "stretches Bi–O"}, {"frequency_cm-1": 482, "symmetry": "Ag", "relative_intensity": null, "raman_active": true, "kinetic_energy": "O 92%"}, {"frequency_cm-1": 496, "symmetry": "Au", "relative_intensity": 45, "raman_active": false, "kinetic_energy": "O 96%", "motion": "stretches Zr–O"}, {"frequency_cm-1": 499, "symmetry": "Au", "relative_intensity": 13, "raman_active": false, "kinetic_energy": "O 97%", "motion": "stretches Zr–O and Bi–O"}, {"frequency_cm-1": 500, "symmetry": "Ag", "relative_intensity": null, "raman_active": true, "kinetic_energy": "O 98%", "motion": "stretches Zr–O"}, {"frequency_cm-1": 519, "symmetry": "Ag", "relative_intensity": null, "raman_active": true, "kinetic_energy": "O 98%", "motion": "stretches Zr–O"}, {"frequency_cm-1": 541, "symmetry": "Au", "relative_intensity": 7, "raman_active": false, "kinetic_energy": "O 99%", "motion": "stretches Bi–O"}, {"frequency_cm-1": 542, "symmetry": "Ag", "relative_intensity": null, "raman_active": true, "kinetic_energy": "O 96%", "motion": "stretches Bi–O"}, {"frequency_cm-1": 555, "symmetry": "Ag", "relative_intensity": null, "raman_active": true, "kinetic_energy": "O 96%", "motion": "stretches Bi–O"}, {"frequency_cm-1": 561, "symmetry": "Au", "relative_intensity": 11, "raman_active": false, "kinetic_energy": "O 98%", "motion": "stretches Bi–O and Zr–O"}, {"frequency_cm-1": 575, "symmetry": "Au", "relative_intensity": 16, "raman_active": false, "kinetic_energy": "O 97%", "motion": "stretches Bi–O and Zr–O"}, {"frequency_cm-1": 581, "symmetry": "Ag", "relative_intensity": null, "raman_active": true, "kinetic_energy": "O 96%", "motion": "stretches Zr–O and Bi–O"}, {"frequency_cm-1": 601, "symmetry": "Ag", "relative_intensity": null, "raman_active": true, "kinetic_energy": "O 96%", "motion": "stretches Zr–O and Bi–O"}, {"frequency_cm-1": 617, "symmetry": "Ag", "relative_intensity": null, "raman_active": true, "kinetic_energy": "O 97%", "motion": "stretches Zr–O and Bi–O"}, {"frequency_cm-1": 624, "symmetry": "Au", "relative_intensity": 5, "raman_active": false, "kinetic_energy": "O 99%", "motion": "stretches Bi–O and Zr–O"}, {"frequency_cm-1": 674, "symmetry": "Au", "relative_intensity": 4, "raman_active": false, "kinetic_energy": "O 96%", "motion": "stretches Zr–O"}, {"frequency_cm-1": 712, "symmetry": "Ag", "relative_intensity": null, "raman_active": true, "kinetic_energy": "O 99%", "motion": "stretches Zr–O"}, {"frequency_cm-1": 720, "symmetry": "Au", "relative_intensity": 4, "raman_active": false, "kinetic_energy": "O 98%", "motion": "stretches Zr–O"}]}, "structure": {"cell": {"a": 5.372, "b": 7.734, "c": 7.728, "alpha": 95.27, "beta": 88.66, "gamma": 94.99}, "sites": [["Bi", "2i", 0.2242, 0.3334, 0.1807], ["Bi", "2i", 0.2492, 0.8669, 0.1423], ["Zr", "2i", 0.2647, 0.3551, 0.6748], ["Zr", "2i", 0.3023, 0.8412, 0.6083], ["O", "2i", -0.0032, 0.0981, 0.2158], ["O", "2i", 0.0595, 0.7931, 0.4032], ["O", "2i", 0.1145, 0.3084, 0.9236], ["O", "2i", 0.1038, 0.5868, 0.6895], ["O", "2i", 0.4447, 0.1005, 0.6409], ["O", "2i", 0.4191, 0.3391, 0.426], ["O", "2i", 0.4048, 0.5802, 0.1799], ["O", "2i", 0.4972, 0.8377, 0.8648]], "relaxed_in": "r²SCAN", "starting_structure": "a calculated one from the Materials Project"}, "ground_state": {"method": "r²SCAN", "program": "dft", "energy_above_hull_meV_per_atom": 44, "magnetic_order": "none"}, "notes_on_the_results": {"notes": ["The Born charges, as means over directions and each element's atoms, are 5.02 for Bi, 5.68 for Zr and −2.67 for O. A line's dipole needn't follow from the mean Born charges, since their principal values run from −4.70 to −1.17 for O.", "The remaining notes are on the crystal's structure and ground state.", "The crystal's relaxation moved far from the starting structure.", "Learned potentials relaxed some other structures of this formula and put them higher, and DFT didn't calculate them, so one may still be lower."]}, "run_times": {"this_property": ["r²SCAN DFPT Γ-point phonons, permittivity and Born charges with their ground state (24 atoms, 72 k-points, further k-points of its own for the field's response): 9 s on one H100 GPU."]}}